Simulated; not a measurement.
{"formula": "Ba2AuO4", "space_group": "I4/mmm", "property": "relaxed structure and formation energy", "method": {"name": "r²SCAN", "program": "our DFT code", "known_error": "On oxides and halides in our tests, it missed measured formation enthalpies by 0.07 eV per atom and volumes by 1% on average. Its competing phases and elements may have used any of our builds. Put on one zero, their energies agreed within 0.13 meV per atom in nine of ten, but about one magnetic run in fifty ended in another state."}, "notes": ["A learned potential took the relaxation's first steps, and DFT finished it. No distortion of lower symmetry was looked for, except any that an order of spins or orbitals brings, so the crystal may be unstable against one.", "The values with spin–orbit coupling rest on a further run, with no atom moved. All the others leave it out. In our tests on six compounds, our DFT code and VASP differed by 0.01 eV per atom on average in the coupling's effect on the formation energy.", "The hull is built from a list of measured and predicted phases of these elements, in the same method. Most of those were relaxed by a learned potential and then loosely by DFT, which in a few left the potential's cell as it was.", "In our tests the cohesive energies of 22 transition metals missed by 0.4 eV per atom on average, and a compound carries its elements' errors in proportion.", "The states at the Fermi level are averaged over about 0.1 eV.", "A label such as O1 counts that element's sites, in the structure's order.", "The formation energy is relative to bcc Ba, fcc Au and O₂ molecules.", "Our list of phases has no other structure of this formula, so none was compared."], "structure": {"cell": {"a": 4.195, "c": 13.024}, "sites": [["Ba", "4e", 0, 0, 0.3573], ["Au", "2a", 0, 0, 0], ["O", "4c", 0, 0.5, 0], ["O", "4e", 0, 0, 0.1569]], "relaxed_in": "r²SCAN", "before_relaxation": {"source": "a calculated one from the Alexandria database", "space_group": "I4/mmm", "cell": {"a": 4.264, "c": 13.178}, "sites": [["Ba", "4e", 0, 0, 0.3576], ["Au", "2a", 0, 0, 0], ["O", "4c", 0, 0.5, 0], ["O", "4e", 0, 0, 0.1578]]}}, "values": {"formation_energy_eV_per_atom": -1.828, "energy_above_hull_meV_per_atom": 60, "cohesive_energy_eV_per_atom": 4.52, "band_gap_eV": 0.0, "states_at_fermi_level_per_eV_per_atom": 0.08, "unenhanced_sommerfeld_coefficient_mJ_per_K2_per_mol_of_atoms": 0.19, "density_g_per_cm3": 7.76, "volume_Å3_per_atom": 16.37, "magnetic_order": "none", "list_of_orders": [{"order": "parallel spins", "energy_meV_per_magnetic_atom": -13.0}, {"order": "no moments", "energy_meV_per_magnetic_atom": 0}], "formation_energy_with_spin_orbit_eV_per_atom": -1.851, "band_gap_with_spin_orbit_eV": 0.0, "states_at_fermi_level_with_spin_orbit_per_eV_per_atom": 0.09, "dimensions_of_bonding": 3, "is_polar": false, "nearest_neighbours_Å": {"Au–O": 2.04, "Ba–O": 2.61}, "neighbours": {"Ba": "9 O (1 at 2.61, 4 at 2.80 and 4 at 2.97 Å)", "Au": "6 O (2 at 2.04 and 4 at 2.10 Å) [AuO₆ octahedron]", "O1": "2 Au at 2.10 Å (180° apart) and 4 Ba at 2.80 Å", "O2": "1 Au at 2.04 Å and 5 Ba (1 at 2.61 and 4 at 2.97 Å)"}, "shortest_distances_of_other_pairs_Å": {"Ba–Au": 3.5, "Ba–Ba": 3.72}, "lowest_mixture_of_other_formulas": [{"formula": "Ba5Au2O8", "space_group": "I4/mmm", "share_of_atoms": 0.536, "formation_energy_eV_per_atom": -2.121, "structure_is_by_analogy": true}, {"formula": "BaAu2O4", "space_group": "I4_1/a", "share_of_atoms": 0.25, "formation_energy_eV_per_atom": -1.218, "structure_is_from": "the Materials Project"}, {"formula": "BaO2", "space_group": "I4/mmm", "share_of_atoms": 0.214, "formation_energy_eV_per_atom": -2.087, "structure_is_from": "the Materials Project"}], "energy_above_that_mixture_meV_per_atom": 60}, "notes_on_the_results": {"notes": ["Through its 9 O, Ba shares faces with 5 Ba and 4 Au, edges with 4 Ba, and corners with 8 Ba and 1 Au. Through its 6 O, Au shares faces with 8 Ba, and corners with 2 Ba and 4 Au (Au–O–Au 180°).", "This is the lowest state found from five collinear starts. The list's distances and energies, per Au, are from rougher runs with fewer k-points, on the structure relaxed from parallel spins. With the two compared states relaxed and with the full k-points, none of them keeps its moments."]}, "run_times": {"relaxation_and_ground_state": ["The learned potential PET-MAD, first guess at the structure, which DFT may not use (7 atoms): 17 s on 4 vCPUs (AMD EPYC).", "Our DFT code, r²SCAN single point, 12 runs: from 5 s (7 atoms, 147 k-points, light settings) to 36 s (7 atoms, 800 k-points, spin-polarised) on 4 vCPUs (AMD EPYC), summing to 2.6 min.", "Our DFT code, r²SCAN single point (14 atoms, 144 k-points, spin-polarised, light settings): 8 s on 16 vCPUs (AMD EPYC).", "Our DFT code, r²SCAN relaxation (7 atoms, 400 k-points, 5 steps): 12 s on 4 vCPUs (AMD EPYC).", "Our DFT code, r²SCAN single point with band energies (7 atoms, 400 k-points, bands at 184 k-points): 36 s on 4 vCPUs (Intel Xeon).", "Our DFT code, r²SCAN single point with density of states (7 atoms, 147 k-points, 1,176-point k-mesh for the density of states): 21 s on 4 vCPUs (Intel Xeon).", "Our DFT code, r²SCAN+SOC single point with density of states (7 atoms, 147 k-points, 1,176-point k-mesh for the density of states): 10 s on 16 vCPUs (AMD EPYC).", "Together these used 21 vCPU-minutes."]}}